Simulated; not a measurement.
{"formula": "Cs2S", "space_group": "Pnma", "property": "Seebeck coefficient against doping and temperature", "of": {"carriers": "holes"}, "method": {"name": "Boltzmann equation at a constant relaxation time, on HSE06's bands with spin–orbit coupling", "program": "The DFT code and BoltzTraP2 26.3.1", "known_error": "In our only tests with gaps over 1 eV in r²SCAN, on three oxides and TiCoSb, whose gaps reach 2.2 eV, it fell short of all 14 measured coefficients, typically by a third. Our tests had bands that were fitted to HSE06's levels at fewer k-points. Our checks add no k-points between the lines that a note describes, so a value can occasionally be off by several times what they show, above all where many bands cross near an edge, as in a supercell."}, "notes": ["Each mass is that of one parabolic band with as many holes and the same conductivity or Seebeck coefficient.", "The values without an axis are for grains of all orientations side by side.", "While one sign of carrier conducts, the coefficient depends on how the relaxation time changes with energy, and not on its length. The second set of values has scattering in proportion to the density of states, which in doped crystals missed measurements by more, nearly always falling short, and sometimes had the wrong sign.", "Doping only moves the Fermi level in the static crystal's bands, which is crude at 10²¹ per cm³. Phonon drag and polarons are left out, and whether the crystal can be so doped or so heated isn't calculated.", "The remaining notes are on the crystal's structure and ground state.", "The gap in r²SCAN+rVV10 is typically 20 to 30% too narrow, by our tests."], "caution": "Some of these results are doubtful; see the notes after them.", "values": {"net_doping_per_cm3": [1e+18, 1e+19, 1e+20, 1e+21], "seebeck_coefficient_microvolt_per_K": {"300 K": [660, 462, 272, 115], "600 K": [763, 565, 368, 179], "900 K": [812, 613, 415, 220]}, "seebeck_coefficient_with_scattering_by_density_of_states_microvolt_per_K": {"300 K": [573, 376, 186, 38], "600 K": [684, 486, 289, 104], "900 K": [746, 548, 350, 157]}, "seebeck_coefficient_by_axis_microvolt_per_K": {"a": {"300 K": [631, 433, 244, 103], "600 K": [753, 555, 359, 178], "900 K": [815, 617, 419, 228]}, "b": {"300 K": [666, 469, 278, 120], "600 K": [770, 572, 375, 186], "900 K": [820, 621, 423, 228]}, "c": {"300 K": [665, 468, 276, 114], "600 K": [758, 560, 362, 171], "900 K": [801, 603, 405, 208]}}, "conductivity_over_relaxation_time_1e18_per_ohm_m_s": {"300 K": [0.013, 0.13, 1.2, 9.9], "600 K": [0.0075, 0.075, 0.74, 6.3], "900 K": [0.0048, 0.048, 0.47, 4.3]}, "conductivity_over_relaxation_time_by_axis_1e18_per_ohm_m_s": {"a": {"300 K": [0.0064, 0.063, 0.59, 3.8], "600 K": [0.0032, 0.032, 0.31, 2.5], "900 K": [0.002, 0.02, 0.2, 1.8]}, "b": {"300 K": [0.016, 0.16, 1.6, 13], "600 K": [0.01, 0.1, 1.0, 8.8], "900 K": [0.0068, 0.068, 0.67, 6.1]}, "c": {"300 K": [0.015, 0.15, 1.5, 12], "600 K": [0.0091, 0.091, 0.89, 7.6], "900 K": [0.0056, 0.056, 0.55, 4.9]}}, "fermi_level_below_the_valence_band_top_eV": {"300 K": [-0.13, -0.07, -0.01, 0.08], "600 K": [-0.34, -0.22, -0.1, 0.03], "900 K": [-0.58, -0.4, -0.22, -0.04]}, "conductivity_mass_in_electron_masses": {"300 K": [2.2, 2.2, 2.3, 2.9], "600 K": [3.7, 3.8, 3.8, 4.5], "900 K": [5.9, 5.9, 6.0, 6.6]}, "seebeck_mass_in_electron_masses": {"300 K": [3.6, 3.6, 3.8, 4.3], "600 K": [4.0, 4.0, 4.0, 4.0], "900 K": [3.9, 3.9, 3.9, 3.8]}, "highest_power_factor_over_relaxation_time_1e10_W_per_m_K2_s": {"300 K": 14, "600 K": 20, "900 K": 21}, "doping_at_that_power_factor_per_cm3": {"300 K": 6e+20, "600 K": 9e+20, "900 K": 1e+21}, "seebeck_coefficient_at_that_power_factor_microvolt_per_K": {"300 K": 145, "600 K": 185, "900 K": 220}, "gap_of_these_bands_eV": 3.25}, "structure": {"cell": {"a": 8.416, "b": 5.356, "c": 10.377}, "sites": [["Cs", "4c", 0.0268, 0.25, 0.1769], ["Cs", "4c", 0.1495, 0.25, 0.5731], ["S", "4c", 0.2419, 0.25, 0.8897]], "relaxed_in": "r²SCAN+rVV10", "starting_structure": "a measured one from the Crystallography Open Database"}, "ground_state": {"method": "r²SCAN+rVV10", "program": "dft", "energy_above_hull_meV_per_atom": 0, "magnetic_order": "none"}, "notes_on_the_results": {"notes": ["HSE06's levels were calculated at every k-point. A rough fit to them, from r²SCAN's bands, served only to choose the first of those k-points.", "The bands have a gap of 3.25 eV, against a gap of 2.87 eV in r²SCAN with spin–orbit coupling.", "Within 0.3 eV of their top, the valence bands have maxima at a point near k = (0, 0.43, 0) (one valley), at Γ (one valley, 0.05 eV lower), at the zone-boundary point k = (0.5, 0.5, 0) (one valley, shared by 2 bands, 0.11 eV lower), at Γ (one valley, 0.12 eV lower) and further off at other points. Here k is in the reciprocal axes of the conventional cell. Valleys with a barrier of under 15 meV between them count as one. Where two bands cross, the interpolation can make the crossing look like a valley.", "The sums count the calculated bands' states within 1.2 eV of the band edges, with BoltzTraP2's limit on the Fermi function's argument (fd._FD_XMAX) set to 60. For the second set, our script finds the mean squared velocity at each energy in bins of 0.005 meV, on up to eight randomly shifted k-meshes.", "BoltzTraP2 interpolated the bands from 329 k-points that symmetry leaves distinct, and misses further points near the edges by about 3 meV. The crystal's lattice planes lie up to 10.4 Å apart, so each k-point near a band edge was put on a line of 12 across the zone, at right angles to those planes. As a check, the sums were repeated with lines of half as many, and with a Fourier series that is smoother from one line to the next, each time with other random shifts. That changes the given tables of Seebeck coefficients and conductivities by 2% or less, with a coefficient's size taken as at least 86 μV/K and at most 500.", "The highest power factor is sought among the dopings of 10¹⁷ to 10²¹ per cm³ that give the coefficient the carriers' own sign, and leave the Fermi level within 0.5 eV of the gap. At 900 K it is still rising at one of those limits."]}, "run_times": {"this_property": ["r²SCAN single point, 2 runs (12 atoms): 10 s (24 k-points) and 14 s (90 k-points) on 4 vCPUs (AMD EPYC).", "r²SCAN single point with band energies (12 atoms, 24 k-points, bands at 59 k-points): 10 s on 16 vCPUs (AMD EPYC).", "r²SCAN single point with band energies, 2 runs (12 atoms, 24 k-points): 9 s (bands at 7 k-points) and 13 s (bands at 14 k-points) on 4 vCPUs (AMD EPYC).", "r²SCAN+SOC single point with band energies, 5 runs (12 atoms, 24 k-points): from 8 s (bands at 6 k-points) to 44 s (bands at 90 k-points) on 16 vCPUs (AMD EPYC), summing to 1.8 min.", "Gaussian-process model of a hybrid's correction to the bands, 4 runs: 1 to 3 s each on 4 vCPUs, summing to 8 s.", "HSE06+SOC single point with band energies, 3 runs (12 atoms, 12 k-points, light settings): from 2.1 min (bands at 12 k-points) to 2.6 min (bands at 18 k-points) on 16 vCPUs (AMD EPYC), summing to 7.0 min.", "HSE06+SOC single point with band energies, 5 runs (12 atoms, 12 k-points, light settings): from 2.4 min (bands at 8 k-points) to 27 min (bands at 129 k-points) on 16 vCPUs (Intel Xeon), summing to 78 min.", "BoltzTraP2, band interpolation and Boltzmann transport, 3 runs (12 atoms, 18 bands): from 22 s to 26 s (both of those: 329 irreducible k-points) on 4 vCPUs (Intel Xeon), summing to 71 s.", "BoltzTraP2, band interpolation and search for valleys (12 atoms, 18 bands, 103 irreducible k-points): 2 s on 4 vCPUs (Intel Xeon).", "Together these used 23 vCPU-hours."]}}